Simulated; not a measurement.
{"formula": "CuZn6Al2", "space_group": "C2/m", "property": "Bader charges", "method": {"name": "r²SCAN, with Bader's analysis of the density", "program": "our DFT code", "known_error": "In our tests on over 100 crystals, our DFT code's and VASP's mean charges of an element differed by 0.01 e in the median, and by about 0.3 e at most, in perchlorates, where our DFT code's match a calculation with all the electrons."}, "notes": ["Sites are numbered by element in the order of the structure's list, and are given only where an element's atoms differ by 0.05 e or more.", "A Bader charge is not an oxidation state: in a salt it's usually smaller, and in an alloy it also counts how the atoms share the space.", "Our own script averages the atoms' charges, and gives any maximum of the density on a bond between two like atoms of a non-metal or metalloid to those atoms.", "Electrons between the atoms, as in an electride, count as an atom's unless the density has a maximum there."], "caution": "The crystal's structure or ground state is in some doubt; see the notes after the results.", "structure": {"cell": {"a": 12.861, "b": 2.6, "c": 8.275, "beta": 98.17}, "sites": [["Cu", "2a", 0, 0, 0], ["Zn", "4i", 0.104, 0, 0.5715], ["Zn", "4i", 0.228, 0, 0.3112], ["Zn", "4i", 0.3311, 0, 0.977], ["Al", "4i", 0.4652, 0, 0.7325]], "relaxed_in": "r²SCAN", "starting_structure": "a calculated one from the Alexandria database"}, "values": {"mean_charges_e": {"Cu": -0.89, "Zn": -0.1, "Al": 0.75}, "charges_of_unlike_sites_e": {"Zn1": -0.24, "Zn2": -0.11, "Zn3": 0.05}, "mean_basin_volumes_Å3": {"Cu": 16.3, "Zn": 15.9, "Al": 12.6}}, "ground_state": {"method": "r²SCAN", "program": "our DFT code", "energy_above_hull_meV_per_atom": 80, "magnetic_order": "none"}, "notes_on_the_results": {"notes": ["The remaining notes are on the crystal's structure and ground state.", "The crystal's relaxation began in space group P-1 with 9 atoms in the primitive cell, and ended within 0.03 Å of the higher symmetry of space group C2/m.", "Started from a learned potential's guess instead, DFT relaxes the crystal into another form, with space group C2/m and 14.81 Å³ per atom, which is 4 meV per atom lower."]}, "run_times": {"this_property": ["Our DFT code, r²SCAN single point with Bader charges (9 atoms, 672 k-points): 34 s on 16 vCPUs (Intel Xeon)."]}}